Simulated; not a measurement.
{"formula": "BaF2", "space_group": "Fm-3m", "property": "doping limits", "method": {"name": "r²SCAN supercells of the charged native defects, at one k-point, corrected for their size, and set against HSE06's band edges", "program": "VASP 6.6.1, with our DFT code for the band edges and the permittivity, and pydefect 0.10.1 for the correction", "known_error": "Where two crystals' limits differed by 0.75 eV or more, the one with the lower value had reached the higher measured carrier density in 26 of 26 p-type pairs, mostly against three oxides, and 36 of 47 n-type ones, and in wide gaps the limits can be too hopeful by 0.7 eV or more."}, "notes": ["The limits are from vacancies of Ba and F; interstitial Ba and F; the antisites F on Ba and Ba on F. Net charges are in brackets, with any spin. With its electrons paired, each is taken at its usual charges, or, if it has none, at growing charges of both signs, up to one that is too great for it, and beyond 4 only as far as its ions' full charges lead. Unpaired electrons are tried where one of those states has a level for them. A listed state needn't be the defect's stable one anywhere in the gap, and at a high charge may include carriers that the host traps beside it. The supercell has 48 atoms, and its images lie 10.7 Å apart. There, at one mean-value k-point, away from Γ, VASP relaxed 34 defect structures with PBEsol, and then, with r²SCAN, each defect's best at each charge that it held. A relaxation stops, often at its first step in the second functional, once it is predicted to gain under 4 meV more in the first or 8 meV in the second, and that gain is counted. One that runs out of steps may have up to 50 meV left. The size correction (after Kumagai and Oba) uses a static permittivity of 7.7.", "A limit is the Fermi level at which the first of these native defects costs nothing, and says nothing of whether a dopant dissolves or is shallow. The growth may be as rich in F as the element is at 0 K, and isn't limited by the hot gas.", "The remaining notes are on the crystal's structure and ground state.", "The gap of a halide in r²SCAN is typically 25 to 35% too narrow, by our tests."], "caution": "Some of these results are doubtful; see the notes after them.", "structure": {"cell": {"a": 6.194}, "sites": [["Ba", "4a", 0, 0, 0], ["F", "8c", 0.25, 0.25, 0.25]], "relaxed_in": "r²SCAN", "starting_structure": "a measured one from the Crystallography Open Database"}, "values": {"host_band_gap_eV": 8.77, "p_type_limit_above_valence_band_eV": 0.18, "n_type_limit_below_conduction_band_eV": 0.33, "growth_for_these_limits": "the best for each doping", "are_only_lower_bounds": true}, "ground_state": {"method": "r²SCAN", "program": "our DFT code", "energy_above_hull_meV_per_atom": 0, "magnetic_order": "none"}, "notes_on_the_results": {"notes": ["Aligned by the mean electrostatic potential, HSE06's valence-band top lies 1.02 eV below r²SCAN's, and its conduction-band bottom 0.39 eV above r²SCAN's, whose gap is 7.35 eV with the supercell's settings. The chemical potentials are bounded by the crystal's competing phases, calculated in our DFT code with r²SCAN at 0 K. Any lower form of its own formula is ignored.", "p-type limit: 0.18 eV, counted from the valence-band top into the gap. With the Fermi level there, the F vacancy (+) and interstitial F (+) cost nothing. This is in the growth that favours p-type doping most, with chemical potentials, counted from the elements at 0 K, of −12.48 eV for Ba and −0.03 eV for F.", "In that growth, with the Fermi level at the valence-band top, the formation energies, in the order in which the donors would pin it, are −0.18 eV for the F vacancy (+), −0.18 eV for interstitial F (+), 2.43 eV for Ba on F (3+), 1.79 eV for interstitial Ba (2+), 8.09 eV for Ba on F (2+, spin 1/2), 8.79 eV for interstitial Ba (+, spin 1/2) and 15.22 eV for Ba on F (+). Around the F vacancy (+), its 4 nearest Ba (at first 2.68 Å away) move about 0.2 Å outwards, and its 6 nearest F (at first 3.10 Å away) move about 0.2 Å inwards.", "n-type limit: 0.33 eV, counted from the conduction-band bottom into the gap. With the Fermi level there, interstitial F (−) costs nothing. This is in the growth that favours n-type doping most, with chemical potentials, counted from the elements at 0 K, of 0.00 eV for Ba and −6.28 eV for F, in equilibrium with elemental Ba.", "In that growth, with the Fermi level at the conduction-band bottom, the formation energies, in the order in which the acceptors would pin it, are −0.33 eV for interstitial F (−), 0.04 eV for the F vacancy (−), 0.51 eV for the Ba vacancy (2−), 1.09 eV for F on Ba (3−), 5.44 eV for Ba on F (3−), 3.65 eV for Ba on F (2−, spin 3/2), 6.65 eV for F on Ba (2−, spin 1/2), 3.56 eV for Ba on F (−, spin 1), 7.42 eV for the Ba vacancy (−, spin 1/2) and 13.54 eV for F on Ba (−). Where a defect costs more at a greater charge, by these energies it never takes that charge with the Fermi level in the gap. For a lower form of F on Ba (3−) there is only a rough estimate from PBEsol, by which it would pin the Fermi level later. Interstitial F (−) has 8 F at 2.80 Å and 6 Ba at 2.94 to 2.98 Å.", "HSE06 often falls short in a gap this wide. DD-RSH-CAM, a hybrid whose exact exchange follows the crystal's screening in r²SCAN, puts the band edges 12.5 eV apart, by our DFT code and without spin–orbit coupling. With its edges in place of HSE06's, the same defects would give a p-type limit of 2.94 eV and an n-type limit of 1.27 eV. That can't be trusted across so large a difference, but the limits from HSE06 are probably too hopeful.", "F on Ba (+) is left out, since it doesn't hold that charge here, and takes electrons from the valence band or from distant atoms. Whether a defect holds a charge was tested only in PBEsol or r²SCAN, so a state that is left out might be held with the Fermi level between r²SCAN's band edge and HSE06's. The p-type limit lies beyond r²SCAN's own band edge, so such a state could pin the Fermi level sooner.", "A self-trapped hole in the perfect crystal, which isn't counted here, costs nothing with the Fermi level 1.61 eV above the valence-band top, so by this method it pins the Fermi level there first."]}, "run_times": {"this_property": ["Our DFT code, r²SCAN single point (3 atoms, 6×6×6 k-mesh): 4 s on 4 vCPUs (AMD EPYC).", "Our DFT code, HSE06 single point with band energies (3 atoms, 5×5×5 k-mesh, bands at 2 k-points): 8 s on 16 vCPUs (AMD EPYC).", "Our DFT code, r²SCAN single point with band energies (3 atoms, 7×7×7 k-mesh, bands at 4 k-points): 4 s on 4 vCPUs (AMD EPYC).", "Our DFT code, r²SCAN DFPT Γ-point phonons, permittivity and Born charges with their ground state (3 atoms, 6×6×6 k-mesh, further k-points of its own for the field's response): 9 s on 4 vCPUs (AMD EPYC).", "pydefect, finite-size charge corrections, 54 runs: 2 to 3 s each on 4 vCPUs, summing to 2.2 min.", "Our DFT code, r²SCAN DFPT permittivity and Born charges with their ground state (3 atoms, 6×6×6 k-mesh, further k-points of its own for the field's response): 5 s on 4 vCPUs (AMD EPYC).", "Our DFT code, RPA@r²SCAN dielectric matrix at one q-point with its ground state (3 atoms, 2×2×2 k-mesh, 533 empty bands, 150 eV screening cutoff): 3 s on 4 vCPUs (AMD EPYC).", "Our DFT code, DD-RSH-CAM single point (3 atoms, 5×5×5 k-mesh): 5 s on 16 vCPUs (AMD EPYC).", "Our DFT code, DD-RSH-CAM's screened stand-in single point with band energies (3 atoms, 5×5×5 k-mesh, bands at 2 k-points): 11 s on 16 vCPUs (AMD EPYC).", "Its runs, timed or not, include those on the perfect crystal, and any on an element, but not those behind its hull of competing phases."]}}